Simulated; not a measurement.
{"formula": "AgAlS2", "space_group": "I-42d", "property": "the gap and the moments in a hybrid functional", "method": {"name": "a hybrid functional, starting from the crystal as relaxed in r²SCAN", "program": "dft", "settings": {"hybrid": "r2SCAN0"}, "run_in": "r²SCAN0", "as_run": ["The DFT code calculated the crystal as relaxed in r²SCAN, with no atom moved, in r²SCAN0, which has 25% exact exchange at every range, with the rest of exchange and correlation from r²SCAN."], "in_general": "Bands and any moments are made self-consistent in the hybrid from the ground state's magnetic order, with atoms held and without spin–orbit coupling. The less a crystal screens, the more exact exchange it needs. In our tests against 125 nonmagnetic solids' measured gaps, HSE06 was mostly nearer where PBE0 gave under 5 eV, which averaged 0.5 too wide. PBE0 was nearer above. Beyond 6.5 eV both fell short. The DFT code gives the levels and the moments, and our own scripts find the band edges among them."}, "notes": ["The DFT code calculated the crystal as relaxed in r²SCAN, with no atom moved, in r²SCAN0, which has 25% exact exchange at every range, with the rest of exchange and correlation from r²SCAN."], "values": {"band_gap_by_r²SCAN0_in_eV": 4.18}, "structure": {"cell": {"a": 5.732, "c": 10.34}, "sites": [["Ag", "4a", 0, 0, 0], ["Al", "4b", 0, 0, 0.5], ["S", "8d", 0.2953, 0.25, 0.125]], "relaxed_in": "r²SCAN", "starting_structure": "a measured one from the Crystallography Open Database"}, "notes_on_the_results": {"notes": ["Band gap (r²SCAN0): 4.18 eV, indirect, from a point near k = (0.57, 0, 0) to Γ. The least direct gap is 4.19 eV, at Γ. r²SCAN's own gap is 2.50 eV, and its least direct gap is 2.52 eV. Here k is in the reciprocal axes of the conventional cell."]}, "run_times": {"this_calculation": ["r²SCAN0 single point with band energies (8 atoms, 75 k-points, bands at 5 k-points): 39 s on 16 vCPUs (Intel Xeon)."]}}